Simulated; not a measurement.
{"formula": "Sc4TiAu5", "space_group": "P4/mmm", "property": "Bader charges", "method": {"name": "r²SCAN, with Bader's analysis of the density", "program": "our DFT code", "known_error": "In our tests on over 100 crystals, our DFT code's and VASP's mean charges of an element differed by 0.01 e in the median, and by about 0.3 e at most, in perchlorates, where our DFT code's match a calculation with all the electrons."}, "notes": ["Sites are numbered by element in the order of the structure's list, and are given only where an element's atoms differ by 0.05 e or more.", "A Bader charge is not an oxidation state: in a salt it's usually smaller, and in an alloy it also counts how the atoms share the space.", "Our own script averages the atoms' charges, and gives any maximum of the density on a bond between two like atoms of a non-metal or metalloid to those atoms.", "Electrons between the atoms, as in an electride, count as an atom's unless the density has a maximum there.", "The values leave out spin–orbit coupling.", "The remaining notes are on the crystal's structure and ground state.", "r²SCAN can give a metal moments that are too large, or that the real one lacks, and can choose the wrong order."], "caution": "The crystal's structure or ground state is in some doubt; see the notes after the results.", "values": {"mean_charges_e": {"Sc": 1.66, "Ti": 1.36, "Au": -1.6}, "charges_of_unlike_sites_e": {"Au1": -1.65, "Au2": -1.53, "Au3": -1.64}, "mean_basin_volumes_Å3": {"Sc": 10.9, "Ti": 11.5, "Au": 26.9}}, "structure": {"cell": {"a": 3.379, "c": 16.598}, "sites": [["Sc", "2g", 0, 0, 0.1932], ["Sc", "2g", 0, 0, 0.3979], ["Ti", "1a", 0, 0, 0], ["Au", "1d", 0.5, 0.5, 0.5], ["Au", "2h", 0.5, 0.5, 0.0946], ["Au", "2h", 0.5, 0.5, 0.2964]], "relaxed_in": "r²SCAN", "starting_structure": "a calculated one from the Alexandria database"}, "ground_state": {"method": "r²SCAN", "program": "our DFT code", "energy_above_hull_meV_per_atom": 42, "magnetic_order": "ferromagnetic", "kind_of_order_is_decided_in_this_method": false}, "notes_on_the_results": {"notes": ["The remaining notes are on the crystal's structure and ground state.", "The magnetic order is undecided, since the lowest states are too close to rank with confidence."]}, "run_times": {"this_property": ["Our DFT code, r²SCAN single point with Bader charges (10 atoms, 484 k-points, spin-polarised): 35 s on 16 vCPUs (Intel Xeon)."]}}